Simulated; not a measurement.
{"formula": "MnSeS", "space_group": "R3m", "property": "electric field gradients and quadrupole couplings", "method": {"name": "r²SCAN+rVV10", "program": "dft", "known_error": "In our tests on 74 crystals, none a known magnet or with a U, 83 quadrupole couplings lay typically 10% from the measured ones, but small ones can be far off, and in four salts with nearly degenerate d orbitals Fe's Mössbauer splittings were mostly 1.6 to 3 times too large."}, "notes": ["The gradients are for atoms at rest. Vzz is the tensor's principal value of largest size. A coupling is the size of eQVzz/h, for the isotope's tabulated quadrupole moment Q (Stone, IAEA, INDC(NDS)-0833, 2021).", "The remaining notes are on the crystal's structure and ground state.", "A non-collinear magnetic order, of which none was calculated, may be lower.", "r²SCAN+rVV10 can choose the wrong magnetic order, or give one to a crystal that really has none."], "caution": "Some of these results are doubtful; see the notes after them.", "values": {"sites": {"Mn": {"Vzz_1e21_V_per_m2": 0.5, "asymmetry": 0.88, "isotope": "55Mn", "quadrupole_coupling_size_MHz": 3.95, "highest_NQR_line_MHz": 1.07}, "Se": {"Vzz_1e21_V_per_m2": -5.45, "asymmetry": 0.16}, "S": {"Vzz_1e21_V_per_m2": -2.11, "asymmetry": 0.07, "isotope": "33S", "quadrupole_coupling_size_MHz": 3.54, "highest_NQR_line_MHz": 1.77}}}, "structure": {"cell": {"a": 3.421, "c": 17.693}, "sites": [["Mn", "3a", 0, 0, 0], ["Se", "3a", 0, 0, 0.2501], ["S", "3a", 0, 0, 0.7381]], "relaxed_in": "r²SCAN+rVV10", "starting_structure": "a calculated one from the Alexandria database"}, "ground_state": {"method": "r²SCAN+rVV10", "program": "dft", "energy_above_hull_meV_per_atom": 8, "magnetic_order": "antiferromagnetic"}, "notes_on_the_results": {"notes": ["By Löwdin's projections, Mn's d orbitals hold 5.44 electrons, and dxy + dx²−y² − (dxz + dyz)/2 − dz² is +0.02, with z along the axis of Vzz. These counts move charge from anions to cations, so they compare only between sites with like neighbours, and to about 0.03 electron. A positive imbalance makes Vzz more positive, but uneven p orbitals, which aren't counted, often outweigh it.", "The gradients are those of the magnetic state, whose order, uneven filling of the orbitals or slight distortion can give a site a gradient or an asymmetry that the structure's symmetry forbids. Where it makes a site's atoms differ, the largest is given. Vzz runs from +0.42 to +0.50 at Mn, from −5.45 to −4.88 at Se and from −2.11 to −1.99 at S. An NQR line leaves out the hyperfine field of that order, which would split it.", "Where the asymmetry is near 1, Vzz's sign and axis say little.", "The remaining notes are on the crystal's structure and ground state.", "The crystal's relaxation began in space group Cm with 3 atoms in the primitive cell, and ended within 0.03 Å of the higher symmetry of space group R3m.", "In its magnetic order, a distortion strains the crystal by up to 0.4% and shifts atoms by up to 0.02 Å, which is averaged out in the structure that is given.", "Calculated moments can open a gap as narrow as this crystal's in one that is really a metal, as r²SCAN's do in TaSe₂, though a real gap may also be wider."]}, "run_times": {"this_property": ["r²SCAN+rVV10 single point with electric field gradients (12 atoms, 1,152 k-points, spin-polarised): 3.6 min on 16 vCPUs (AMD EPYC).", "r²SCAN+rVV10 single point (12 atoms, 1,152 k-points, spin-polarised): 4.6 min on 16 vCPUs (AMD EPYC).", "Together these used 2.2 vCPU-hours."]}}